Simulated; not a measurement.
{"title": "On ZnF₂(110), Zn(CH₃)₂ hands one CH₃ to one Zn atom, and leaves with one of the surface's halogen atoms", "sort": "barrier of a ligand exchange", "process": "A model of a step in thermal atomic layer etching. Materials and reagents are varied systematically, so this pair needn't be a known or workable etch.", "equation": "F* + Zn(CH₃)₂ → CH₃* + ZnF(CH₃)", "notation": "A star marks what is bound to the surface. Each gas is the one written molecule, though some would condense or form dimers, as those of Al and Ga do strongly.", "surface": "ZnF₂(110). The reacting atom is one of the top Zn atoms, chosen for its low coordination. It starts with 5 F as neighbours, of which no F is terminal. Only paths that hand the ligand to that atom were searched.", "series": [{"series": "On fluorides and fluorinated surfaces, Zn(CH₃)₂ hands one CH₃ to a metal atom, and leaves with one of the surface's halogen atoms", "what_changes": "the surface", "here": "ZnF₂(110)"}, {"series": "On the (110) face of a rutile difluoride, Zn(CH₃)₂ hands one CH₃ to a metal atom, and leaves with one of the surface's halogen atoms", "what_changes": "the compound", "here": "ZnF₂"}, {"series": "On ZnF₂(110), a reagent hands one CH₃ to one Zn atom, and leaves with one of the surface's halogen atoms", "what_changes": "the reagent", "here": "Zn(CH₃)₂"}, {"series": "On ZnF₂(110), ZnL₂ hands one L to one Zn atom, and leaves with one of the surface's halogen atoms", "what_changes": "the ligand L", "here": "CH₃"}], "method": {"slab": "The slab was cut from the crystal, at r²SCAN+rVV10's lattice, as a stoichiometric and nonpolar one whose ending the learned potential PET-MAD chose. Both its sides were relaxed in r²SCAN+rVV10 before its lowest atoms were held. For this record DFT relaxed all but the 40 held atoms of the slab's 144 (Zn₄₈F₉₆), in a periodic cell of 13.24 by 14.13 Å at 62° (1.65 nm²) that is 25 Å high.", "dft": "Plane-wave PAW DFT, with a cutoff of 570 eV (around which the plane waves fade out), the Γ point alone, Gaussian smearing of 0.02 eV and a dipole correction. Each gas is one molecule in a box, at the same cutoff. Structures were converged on r²SCAN+rVV10's own forces, to 0.03 eV/Å unless a doubt says otherwise, by our optimiser, in which a learned potential only chooses the next point. Each energy is then a single point with a search for lower electronic states, magnetic ones included. The values in HSE06-D3(BJ), rev-vdW-DF2, RPBE and ωB97M-V are such single points on r²SCAN+rVV10's structures, and not those methods' own minima or saddles. RPBE has no dispersion term, so can put a state that dispersion binds, as it does a large adsorbed molecule, far too high.", "search": "Paths were searched with the potential PET-MAD (PET-MAD-S 1.6, learned from r²SCAN without spin), with D3(BJ) added. From 32 choices of reacting atoms it relaxed 231 poses with the bonds half made, tried to climb from 39 of them to saddles, and drove the bonds from 52 other starts, and found 81 paths, repeats included. The choices were of these sorts: Zn goes to a bridging F that isn't bonded to that Zn atom; Zn goes to a bridging F of the same Zn atom. 2 of the lowest paths were then tried in DFT. The record gives one that runs downhill from the gas if there is one, and otherwise the lowest, preferring those without side reactions. Each saddle has a negative curvature in DFT, and was followed down on both sides. A lower path, or another reaction altogether, may exist. Any barrier between the gas and the path's start wasn't searched for in DFT. Where a path's products lie above its saddle, it was ranked mostly by their energy in the potential. The potential also searched for deeper bound states, from about 30 starts in which the ligand had already passed. In r²SCAN+rVV10, none had a rise to the products over 0.1 eV above the path's largest.", "zero_point_terms": "They are harmonic, from the vibrations of 18 atoms at and around the reacting bonds, with all the others held.", "warnings": "The optimiser's points go through the program's interface for dynamics, which can warn of a trajectory's energy whenever the search jumps to an unrelated structure. A real change of electronic state at a given structure shows against its single point, and is then listed as a doubt."}, "known_errors": ["This sort missed our check against the temperatures at which chlorosilanes begin to exchange Cl for F on fluoride powders, which tests only an order. Over 14 cases, the path's highest point over the free reagent in r²SCAN+rVV10 put 16 of 22 like pairs (73%) in the measured order, where the mark was 75% and chance gives 50%. No other reagent or sort of surface was tested. Si(CH₃)₄, which doesn't react, lay above SiCl₄ on 5 of the 5 fluorides that have both values, where the mark was 5 of 6. No single step's measured barrier was found.", "A search with twice the effort and another seed led DFT to a highest saddle or a product over 0.1 eV lower in 8 of 28 repeated cases (by up to 1.19 eV), and to another sort of outcome in 3. On bare oxides alone, it found a lower one in 4 of 7. A finer k-mesh changed 14 cases' energies by 0.003 eV on average (0.4% of their mean size), and by at most 0.01.", "Molecules and crystals passed our check of the changes between like cases, against measured or tabulated enthalpies, which include the vibrations that these energies lack. r²SCAN+rVV10's mean errors, with their shares of the enthalpies' mean size, were 0.17 eV (5%) for 19 sublimations of halides, 0.10 eV (9%) for 13 gaseous dimers and adducts, 0.31 eV (33%) for 9 gas reactions that each exchange two to four F for Cl (half of it from InF₃ alone) and 0.33 eV (35%) for 4 reactions that form gaseous acetylacetonates. In the first two groups its values mostly lie above the enthalpies. On r²SCAN+rVV10's structures the four shares were 4, 8, 50 and 52% in HSE06-D3(BJ); 11, 10, 39 and 46% in rev-vdW-DF2; 43, 42, 41 and 53% in RPBE; 4, 5, 35 and 24% in ωB97M-V.", "Energies are electronic ones, extrapolated to no smearing, with no zero-point, thermal or entropy terms and no spin–orbit coupling. They hold for this slab and coverage, and the slab's size wasn't varied for this case."], "reacting_bonds": {"site_and_mechanism": "Zn goes to a bridging F that isn't bonded to that Zn atom", "bonds_to_form": ["C146–Zn43", "Zn145–F129"], "bonds_to_break": ["Zn145–C146"]}, "outcome": "One saddle was found on the path. The step's largest rise is from the path's start to the products apart.", "values": [{"quantity": "barrier", "definition": "The energy of the saddle less that of the path's start.", "eV": {"HSE06-D3(BJ)": 0.18, "rev-vdW-DF2": 0.17, "RPBE": 0.28, "ωB97M-V": 0.15}, "zero_point_term_to_add_eV": {"r²SCAN+rVV10": 0.0}}, {"quantity": "saddle's energy from the gas", "definition": "The energy of the saddle less that of the reactants apart. It's negative where the saddle lies below the gas's level.", "eV": {"HSE06-D3(BJ)": -0.55, "rev-vdW-DF2": -0.44, "RPBE": 0.4, "ωB97M-V": -0.6}, "zero_point_term_to_add_eV": {"r²SCAN+rVV10": 0.03}}, {"quantity": "reverse barrier", "definition": "The energy of the saddle less that of the path's end.", "eV": {"r²SCAN+rVV10": 0.07, "HSE06-D3(BJ)": 0.06, "rev-vdW-DF2": 0.08, "RPBE": 0.09, "ωB97M-V": 0.09}, "agreement": "The slab's 4 methods with dispersion span 0.03 eV.", "zero_point_term_to_add_eV": {"r²SCAN+rVV10": 0.01}}, {"quantity": "largest rise", "definition": "Each method's own largest rise from one state to a later one, between the reactants and the products, among the states that it calculated. In r²SCAN+rVV10 it's from the path's start to the products apart.", "eV": {"r²SCAN+rVV10": 2.01, "HSE06-D3(BJ)": 1.86, "rev-vdW-DF2": 1.54, "RPBE": 1.04, "ωB97M-V": 1.96}, "agreement": "The slab's 4 methods with dispersion span 0.47 eV, or 23% of r²SCAN+rVV10's value.", "zero_point_term_to_add_eV": {"r²SCAN+rVV10": -0.04}}, {"quantity": "adsorption energy", "definition": "The energy of the path's start less that of the reactants apart. It's negative where the gas binds, before it reacts. Only places near the reacting sites were searched.", "eV": {"r²SCAN+rVV10": -0.85, "HSE06-D3(BJ)": -0.73, "rev-vdW-DF2": -0.6, "RPBE": 0.12, "ωB97M-V": -0.75}, "agreement": "The slab's 4 methods with dispersion agree on the sign, and span 0.25 eV, or 29% of r²SCAN+rVV10's value. RPBE, without dispersion, has the opposite sign to r²SCAN+rVV10.", "zero_point_term_to_add_eV": {"r²SCAN+rVV10": 0.04}}, {"quantity": "reaction energy", "definition": "The energy of the products apart less that of the reactants apart. It's negative where the step releases energy. The surface after was relaxed from this path's end, and may not be in its lowest form.", "eV": {"r²SCAN+rVV10": 1.15, "HSE06-D3(BJ)": 1.13, "rev-vdW-DF2": 0.93, "RPBE": 1.04, "ωB97M-V": 1.21}, "agreement": "The slab's 4 methods with dispersion agree on the sign, and span 0.28 eV, or 24% of r²SCAN+rVV10's value. RPBE, without dispersion, has the same sign as r²SCAN+rVV10.", "zero_point_term_to_add_eV": {"r²SCAN+rVV10": 0.0}}, {"quantity": "reaction energy before anything leaves", "definition": "The energy of the path's end less that of the reactants apart.", "eV": {"r²SCAN+rVV10": -0.79, "HSE06-D3(BJ)": -0.61, "rev-vdW-DF2": -0.51, "RPBE": 0.31, "ωB97M-V": -0.69}, "agreement": "The slab's 4 methods with dispersion agree on the sign, and span 0.28 eV, or 35% of r²SCAN+rVV10's value. RPBE, without dispersion, has the opposite sign to r²SCAN+rVV10.", "zero_point_term_to_add_eV": {"r²SCAN+rVV10": 0.02}}, {"quantity": "desorption energy of what leaves", "definition": "The energy of the products apart less that of the path's end. It includes the surface's relaxation afterwards, and no barrier to it was searched for.", "eV": {"r²SCAN+rVV10": 1.94, "HSE06-D3(BJ)": 1.74, "rev-vdW-DF2": 1.45, "ωB97M-V": 1.9}, "zero_point_term_to_add_eV": {"r²SCAN+rVV10": -0.02}}, {"quantity": "reaction energy once the surface has settled", "definition": "The same equation's energy, with the surface after in the lowest form that a separate search found for the ligand on that atom. It was relaxed by DFT, at a cutoff of 570 eV throughout, and no path to it was calculated. This record's doubts don't cover that form. In that form the metal atom has moved by 1.6 Å, and the value includes that.", "eV": {"r²SCAN+rVV10": 1.02, "rev-vdW-DF2": 0.6, "RPBE": 0.28, "HSE06-D3(BJ)": 0.85, "ωB97M-V": 1.0}, "agreement": "The slab's 4 methods with dispersion agree on the sign, and span 0.42 eV, or 41% of r²SCAN+rVV10's value. RPBE, without dispersion, has the same sign as r²SCAN+rVV10."}], "rate_constants": {"about": "log₁₀ of rates in s⁻¹ over one saddle at one site, by harmonic transition-state theory. Each takes its method's energies, and r²SCAN+rVV10's quantum vibrations of the atoms that the zero-point terms cover, with those under 50 cm⁻¹ raised to that. The spread is that of the methods with dispersion. It isn't the whole error, since tunnelling, other paths, anharmonic motion and the other atoms' entropy are left out. None is given where a barrier is too low for the theory, or from a molecule that the method binds by under 3kT. They haven't been checked against measurements, and aren't rates of growth or etching.", "tables": [{"of": "From the gas over the saddle. It's for a free site and an ideal gas at 1 Torr, and holds while adsorbed molecules mostly desorb again. None is given where they would mostly fill the site. The products lie above this saddle, so the whole step can be far slower.", "rates": [{"celsius": 250, "log10_per_second": {"r²SCAN+rVV10": null, "HSE06-D3(BJ)": null, "rev-vdW-DF2": 4.6, "RPBE": -3.4, "ωB97M-V": null}}, {"celsius": 350, "log10_per_second": {"r²SCAN+rVV10": null, "HSE06-D3(BJ)": null, "rev-vdW-DF2": 4.1, "RPBE": -2.7, "ωB97M-V": null}}]}, {"of": "From the path's start over the saddle. The molecule can desorb instead, so this doesn't rank gases by how readily they react. The products lie above this saddle, so the whole step can be far slower.", "rates": [{"celsius": 150, "log10_per_second": {"r²SCAN+rVV10": 10.6, "HSE06-D3(BJ)": 9.9, "rev-vdW-DF2": 10.1, "RPBE": null, "ωB97M-V": 10.3}, "spread_in_decades": 0.7}, {"celsius": 250, "log10_per_second": {"r²SCAN+rVV10": 10.9, "HSE06-D3(BJ)": 10.3, "rev-vdW-DF2": 10.5, "RPBE": null, "ωB97M-V": 10.6}, "spread_in_decades": 0.6}, {"celsius": 350, "log10_per_second": {"r²SCAN+rVV10": 11.0, "HSE06-D3(BJ)": 10.6, "rev-vdW-DF2": 10.7, "RPBE": null, "ωB97M-V": 10.9}, "spread_in_decades": 0.4}]}, {"of": "Backwards from the path's end over the saddle. The molecule can desorb instead, so this doesn't rank gases by how readily they react.", "rates": [{"celsius": 150, "log10_per_second": {"r²SCAN+rVV10": 10.9, "HSE06-D3(BJ)": 11.0, "rev-vdW-DF2": 10.8, "RPBE": 10.7, "ωB97M-V": 10.7}, "spread_in_decades": 0.3}, {"celsius": 250, "log10_per_second": {"r²SCAN+rVV10": 11.1, "HSE06-D3(BJ)": 11.2, "rev-vdW-DF2": 11.0, "RPBE": 10.9, "ωB97M-V": 10.9}, "spread_in_decades": 0.3}, {"celsius": 350, "log10_per_second": {"r²SCAN+rVV10": 11.2, "HSE06-D3(BJ)": 11.3, "rev-vdW-DF2": 11.1, "RPBE": 11.0, "ωB97M-V": 11.0}, "spread_in_decades": 0.3}]}]}, "states": {"about": "All of these are r²SCAN+rVV10's, unless a key names another method. An atom's number is its place in the cell, and a bonded neighbour is any atom within about 1.3 times the sum of the covalent radii, which at a saddle can be a mere contact. Energies count from the surface before the step, with any arriving gas far away. An imaginary wavenumber is from DFT's curvature along a direction that the optimiser's model gave, so its size is a lower limit. Stiff vibrations are the harmonic ones above 1300 cm⁻¹, of the atoms around the reacting bonds alone. A slab's gap and edges are those of the whole thin slab at its k-points, surface states and underside included, so they aren't the material's own. Where a molecule has no bound empty level, its LUMO is a state of its box. The dipole is the whole cell's, and is positive where its positive end is on top.", "in_order": [{"state": "the surface before the step", "is": "a minimum", "bonded_neighbours_Å": {"Zn43": "F87 1.96, F100 2.00, F97 2.00, F120 2.00, F123 2.00", "F129": "Zn22 1.93, Zn20 1.93"}, "bader_charges_e": {"Zn43": 1.52, "F129": -0.75}, "gap_eV": {"r²SCAN+rVV10": 3.8, "HSE06-D3(BJ)": 5.56}, "band_edges_from_the_vacuum_eV": {"r²SCAN+rVV10": {"highest_filled": -8.33, "lowest_empty": -4.53}, "HSE06-D3(BJ)": {"highest_filled": -9.63, "lowest_empty": -4.06}}, "dipole_e_Å": -0.01}, {"state": "the arriving gas", "is": "a molecule of ZnC₂H₆", "lengths_Å": {"Zn145–C146": 1.91}, "bonded_neighbours_Å": {"Zn145": "C150 1.91, C146 1.91", "C146": "H149 1.09, H147 1.09, H148 1.09, Zn145 1.91"}, "bader_charges_e": {"Zn145": 0.8, "C146": -0.37}, "homo_lumo_gap_eV": {"r²SCAN+rVV10": 5.91, "HSE06-D3(BJ)": 6.18}}, {"state": "the path's start", "is": "a minimum", "energy_eV": -0.85, "lengths_Å": {"C146–Zn43": 2.36, "Zn145–F129": 3.85, "Zn145–C146": 1.97}, "bonded_neighbours_Å": {"Zn43": "F123 2.03, F120 2.04, F87 2.06, F100 2.10, F97 2.10, C146 2.36", "F129": "Zn22 1.94, Zn20 1.95", "Zn145": "C150 1.91, C146 1.97", "C146": "H147 1.09, H148 1.09, H149 1.10, Zn145 1.97, Zn43 2.36"}, "bader_charges_e": {"Zn43": 1.46, "F129": -0.76, "Zn145": 0.91, "C146": -0.44, "sum over the atoms from the gas": 0.16}, "gap_eV": {"r²SCAN+rVV10": 2.51, "HSE06-D3(BJ)": 3.46}, "dipole_e_Å": 0.23}, {"state": "the saddle", "is": "a saddle", "lengths_Å": {"C146–Zn43": 2.02, "Zn145–F129": 2.76, "Zn145–C146": 2.26}, "angles_deg": {"Zn145–C146–Zn43": 131, "C146–Zn145–F129": 98}, "imaginary_wavenumber_per_cm": 23, "bonded_neighbours_Å": {"Zn43": "C146 2.02, F123 2.06, F120 2.10, F87 2.12, F100 2.18, F97 2.27", "F129": "Zn22 1.98, Zn20 2.00", "Zn145": "C150 1.91, C146 2.26, F130 2.02", "C146": "H147 1.09, H148 1.10, H149 1.10, Zn43 2.02, Zn145 2.26"}, "bader_charges_e": {"Zn43": 1.33, "F129": -0.78, "Zn145": 1.0, "C146": -0.41}, "gap_eV": {"r²SCAN+rVV10": 2.73, "HSE06-D3(BJ)": 3.79}, "dipole_e_Å": 0.43, "other_bonds_since_the_reactants": "F130–Zn145 formed"}, {"state": "the path's end", "is": "a minimum", "energy_eV": -0.79, "lengths_Å": {"C146–Zn43": 1.97, "Zn145–F129": 2.1, "Zn145–C146": 2.77}, "bonded_neighbours_Å": {"Zn43": "C146 1.97, F123 2.10, F120 2.15, F100 2.18, F87 2.19, F97 2.29", "F129": "Zn22 2.05, Zn145 2.10, Zn20 2.10", "Zn145": "C150 1.92, F130 1.95, F129 2.10", "C146": "H147 1.09, H148 1.09, H149 1.11, Zn43 1.97"}, "bader_charges_e": {"Zn43": 1.27, "F129": -0.78, "Zn145": 1.08, "C146": -0.33}, "gap_eV": {"r²SCAN+rVV10": 2.43, "HSE06-D3(BJ)": 3.52}, "dipole_e_Å": 0.31, "other_bonds_since_the_reactants": "F130–Zn145 formed"}, {"state": "the surface after the step", "is": "a minimum", "lengths_Å": {"C146–Zn43": 1.95}, "stiff_vibrations_per_cm": [1446, 1450, 3031, 3112, 3117], "bonded_neighbours_Å": {"Zn43": "C146 1.95, F123 2.12, F120 2.17, F87 2.18, F100 2.23", "C146": "H149 1.09, H148 1.09, H147 1.09, Zn43 1.95"}, "bader_charges_e": {"Zn43": 1.18, "C146": -0.33}, "gap_eV": {"r²SCAN+rVV10": 1.89, "HSE06-D3(BJ)": 2.9}, "band_edges_from_the_vacuum_eV": {"r²SCAN+rVV10": {"highest_filled": -6.44, "lowest_empty": -4.55}, "HSE06-D3(BJ)": {"highest_filled": -7.0, "lowest_empty": -4.1}}, "dipole_e_Å": -0.02, "other_bonds_since_the_reactants": "Zn43–F97 parted"}, {"state": "the leaving gas", "is": "a molecule of ZnCH₃F", "lengths_Å": {"Zn145–F129": 1.73}, "stiff_vibrations_per_cm": [1452, 1453, 3039, 3124, 3126], "bonded_neighbours_Å": {"F129": "Zn145 1.73", "Zn145": "F129 1.73, C150 1.89"}, "bader_charges_e": {"Zn145": 1.01}, "homo_lumo_gap_eV": {"r²SCAN+rVV10": 6.9, "HSE06-D3(BJ)": 7.4}}]}, "structures": {"about": "Positions in Å of the reacting groups and the atoms that hold them, with the vacuum along +z. The minima and saddles are r²SCAN+rVV10's. The slab is periodic in its plane, so two bonded atoms may be printed a cell apart.", "the path's start": "Zn20 13.30 1.57 14.00; Zn22 13.30 4.66 13.90; Zn43 9.98 6.24 14.00; F87 9.83 6.24 11.95; F97 11.27 4.62 13.68; F100 11.27 7.87 13.68; F120 8.77 4.61 14.07; F123 8.77 7.88 14.07; F129 13.17 3.16 15.12; F130 13.20 6.24 15.12; Zn145 12.27 6.24 17.26; C146 10.57 6.25 16.28; H147 9.61 6.24 16.80; H148 10.75 7.18 15.74; H149 10.76 5.32 15.73; C150 13.83 6.22 18.37; H151 14.62 6.81 17.90; H152 13.63 6.62 19.36; H153 14.20 5.20 18.48", "the saddle": "Zn20 13.30 1.59 14.05; Zn22 13.30 4.64 13.74; Zn43 9.95 6.25 14.13; F87 9.85 6.26 12.01; F97 11.31 4.53 13.54; F100 11.30 7.92 13.75; F120 8.73 4.55 13.96; F123 8.75 7.92 14.03; F129 13.13 3.26 15.14; F130 13.27 6.17 15.12; Zn145 12.60 5.36 16.85; C146 10.57 5.93 16.03; H147 9.83 5.83 16.81; H148 11.23 6.79 16.18; H149 11.04 4.95 15.79; C150 13.66 4.78 18.34; H151 14.71 4.83 18.08; H152 13.47 5.39 19.22; H153 13.41 3.74 18.57", "the path's end": "Zn20 13.29 1.57 14.03; Zn22 13.29 4.66 13.61; Zn43 9.99 6.24 14.21; F87 9.87 6.26 12.02; F97 11.33 4.50 13.53; F100 11.30 7.92 13.77; F120 8.69 4.55 13.88; F123 8.74 7.91 14.01; F129 13.16 3.33 15.16; F130 13.24 6.07 15.12; Zn145 12.94 4.84 16.60; C146 10.40 5.82 16.09; H147 9.53 5.81 16.74; H148 11.12 6.53 16.51; H149 10.81 4.80 16.13; C150 13.25 4.47 18.46; H151 14.32 4.48 18.68; H152 12.75 5.20 19.08; H153 12.86 3.48 18.69"}, "run_times": ["search for a molecule's low forms with the learned potential OrbMol-v2, 2 runs (6 to 9 atoms): 13 to 14 s each on 8 vCPUs (AMD EPYC, Intel Xeon).", "search for the step's paths with the learned potential PET-MAD and D3(BJ) (153 atoms): 13,412 s on 16 vCPUs (AMD EPYC).", "r²SCAN+rVV10 relaxation, with the learned potential PET-MAD choosing the steps, 12 runs (144 to 153 atoms): 42 to 156 s each on 16 vCPUs (AMD EPYC, AMD EPYC 9755, Intel Xeon 6975P-C).", "r²SCAN+rVV10 single point, with a search for lower electronic states, 15 runs (144 to 153 atoms): 64 to 285 s each on 16 vCPUs (AMD EPYC, AMD EPYC 9755, Intel Xeon 6975P-C, Intel Xeon Platinum 8259CL, Intel Xeon Platinum 8488C).", "r²SCAN+rVV10 relaxation of a molecule in the DFT code, with the learned potential PET-MAD choosing the steps, 3 runs (6 to 9 atoms): 20 to 36 s each on 8 vCPUs (AMD EPYC, AMD EPYC 9755).", "r²SCAN+rVV10 single point of a molecule in the DFT code, with a search for lower electronic states, 5 runs (6 to 9 atoms): 26 to 43 s each on 8 vCPUs (AMD EPYC, AMD EPYC 9755).", "r²SCAN+rVV10 search for saddles and their ends in the DFT code, with the learned potential PET-MAD choosing the steps (153 atoms): 3,997 s on 16 vCPUs (Intel Xeon).", "rev-vdW-DF2 single point of a molecule in the DFT code, with a search for lower electronic states, 4 runs (6 to 9 atoms): 17 to 29 s each on 8 vCPUs (AMD EPYC, Intel Xeon).", "RPBE single point of a molecule in the DFT code, with a search for lower electronic states, 4 runs (6 to 9 atoms): 10 to 16 s each on 8 vCPUs (AMD EPYC, Intel Xeon).", "HSE06-D3(BJ) single point of a molecule in the DFT code, with a search for lower electronic states, 4 runs (6 to 9 atoms): 28 to 40 s each on 8 vCPUs (AMD EPYC, Intel Xeon).", "ωB97M-V single point of a molecule in the DFT code, with a search for lower electronic states, 2 runs (6 to 9 atoms): 78 to 161 s each on 8 vCPUs (Intel Xeon).", "rev-vdW-DF2 single point, with a search for lower electronic states, 3 runs (144 to 147 atoms): 43 to 67 s each on 16 vCPUs (AMD EPYC).", "RPBE single point, with a search for lower electronic states, 3 runs (144 to 147 atoms): 31 to 70 s each on 16 vCPUs (AMD EPYC).", "HSE06-D3(BJ) single point, with a search for lower electronic states, 3 runs (144 to 147 atoms): 15 to 18 s each on one H200.", "ωB97M-V single point, with a search for lower electronic states (144 atoms): 37 s on one H100.", "rev-vdW-DF2 single points on 4 structures in the DFT code, with a search for lower electronic states (153 atoms): 487 s on 16 vCPUs (AMD EPYC 9755).", "RPBE single points on 4 structures in the DFT code, with a search for lower electronic states (153 atoms): 154 s on 16 vCPUs (AMD EPYC).", "HSE06-D3(BJ) single points on 4 structures in the DFT code, with a search for lower electronic states (153 atoms): 75 s on one H100.", "ωB97M-V single points on 4 structures in the DFT code, with a search for lower electronic states (153 atoms): 172 s on one H100.", "r²SCAN+rVV10 force constants by finite differences in the DFT code, 5 runs (144 to 153 atoms): 642 to 2,316 s each on 16 vCPUs (AMD EPYC, AMD EPYC 9755, Intel Xeon).", "r²SCAN+rVV10 force constants by finite differences in the DFT code, 2 runs (6 to 9 atoms): 171 to 254 s each on 8 vCPUs (Intel Xeon).", "search for bound states with the learned potential PET-MAD and D3(BJ) (153 atoms): 418 s on 16 vCPUs (AMD EPYC).", "ωB97M-V single point, with a search for lower electronic states, 2 runs (144 to 147 atoms): 44 to 51 s each on one H200.", "search for low forms with the learned potential PET-MAD and D3(BJ) (147 atoms): 1,971 s on 16 vCPUs (AMD EPYC).", "r²SCAN+rVV10 relaxation of a molecule in the DFT code, with the learned potential OrbMol-v2 choosing the steps, 2 runs (6 to 9 atoms): 19 to 20 s each on 16 vCPUs (AMD EPYC).", "a run of the DFT code that needed more memory, 2 runs (6 to 9 atoms): 49 to 50 s each on 8 vCPUs (AMD EPYC).", "ωB97M-V single point of a molecule in the DFT code, with a search for lower electronic states, 2 runs (6 to 9 atoms): 17 to 18 s each on one H200."]}